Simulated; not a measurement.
{"formula": "Ti3Ga", "space_group": "Pmmn", "property": "electric field gradients and quadrupole couplings", "method": {"name": "r²SCAN", "program": "dft", "known_error": "In our tests on 74 crystals, none a known magnet or with a U, 83 quadrupole couplings lay typically 10% from the measured ones, but small ones can be far off, and in four salts with nearly degenerate d orbitals Fe's Mössbauer splittings were mostly 1.6 to 3 times too large."}, "notes": ["The gradients are for atoms at rest. Vzz is the tensor's principal value of largest size. A coupling is the size of eQVzz/h, for the isotope's tabulated quadrupole moment Q (Stone, IAEA, INDC(NDS)-0833, 2021). A site's number counts its element's sites in the structure's order.", "The gradients are those of the magnetic state, whose order, uneven filling of the orbitals or slight distortion can give a site a gradient or an asymmetry that the structure's symmetry forbids. Where it makes a site's atoms differ, the largest is given. An NQR line leaves out the hyperfine field of that order, which would split it."], "caution": "Some of these results are doubtful; see the notes after them.", "values": {"sites": {"Ti1": {"Vzz_1e21_V_per_m2": -4.36, "asymmetry": 0.18, "isotope": "49Ti", "quadrupole_coupling_size_MHz": 26.1, "highest_NQR_line_MHz": 5.56}, "Ti2": {"Vzz_1e21_V_per_m2": 0.93, "asymmetry": 0.58, "isotope": "49Ti", "quadrupole_coupling_size_MHz": 5.58, "highest_NQR_line_MHz": 1.15}, "Ga": {"Vzz_1e21_V_per_m2": 1.95, "asymmetry": 0.36, "Vzz_axis": "along c", "isotope": "69Ga", "quadrupole_coupling_size_MHz": 8.08, "highest_NQR_line_MHz": 4.13}}}, "structure": {"origin_choice": 2, "cell": {"a": 4.63, "b": 5.472, "c": 5.135}, "sites": [["Ti", "2a", 0.25, 0.25, 0.1333], ["Ti", "4e", 0.25, 0.0039, 0.6475], ["Ga", "2b", 0.25, 0.75, 0.1639]], "relaxed_in": "r²SCAN", "starting_structure": "a calculated one from the Open Quantum Materials Database"}, "ground_state": {"method": "r²SCAN", "program": "dft", "energy_above_hull_meV_per_atom": 3, "magnetic_order": "antiferromagnetic"}, "notes_on_the_results": {"notes": ["By Löwdin's projections, Ga's p orbital along the axis of Vzz holds 0.97 electrons, and the two across it 0.98 each on average. These counts move charge from anions to cations, so they compare only between sites with like neighbours, and to about 0.03 electron. In our tests an imbalance of under 0.2 electron followed the gradient poorly.", "At Ti1 and Ti2, a coarser mesh of k-points may change the gradient by up to a quarter, or by 0.04 × 10²¹ V/m² where it is small.", "The remaining notes are on the crystal's structure and ground state.", "DFT often gives a metal weak moments that the real one lacks, so this one's may not be real."]}, "run_times": {"this_property": ["r²SCAN single point with electric field gradients, 2 runs (16 atoms, spin-polarised): 1.9 min (336 k-points) and 2.9 min (756 k-points) on 16 vCPUs (Intel Xeon).", "r²SCAN single point (16 atoms, 336 k-points, spin-polarised): 52 s on 16 vCPUs (AMD EPYC).", "Together these used 90 vCPU-minutes."]}}